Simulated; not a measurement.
{"formula": "YAl3N4", "space_group": "Cm", "property": "a dopant's or impurity's charge states, levels and formation energy", "of": {"defect": "Ti on Al's site", "site": ["Al", "2a", 0.7508, 0, 0.414]}, "series": ["Guests on Al's site in YAl3N4 (Cm)", "Ti on Al's site in different crystals"], "results": {"r²SCAN": {"method": {"name": "r²SCAN supercell at one k-point, searched from several starting structures in PBEsol, corrected for its size, and set against HSE06's band edges, with the energies of the states that are stable or nearly so from a larger supercell of 144 atoms", "program": "VASP 6.6.1 for the supercells and the alignment of the band edges, and our DFT code for the host's permittivities, gap in HSE06 and competing phases, with our own scripts for the search, the relaxations and the size correction", "known_error": "As it's run here, against 45 measured levels of 3d metals on a site (19 in Si or Ge), this method was 0.21 eV off on average, or 17% of the gap (101% at worst), and mostly too high, where guessing mid-gap is 24% off. Any that it didn't find in the gap (8) count as at its edge. That missed our pass mark, since it often mistook the change from one guest to another. As it's run here, 30 levels of 3d metals were 0.19 eV from measured ones on average, or 22% of their mean depth, and mostly too high. Any that it didn't find in the gap (1) count as at its edge. The tests of the method as it's run here weren't blind: the calculation, and our rules for which values count, were refined after results on those cases had been seen, though nothing was fitted to them. With earlier builds and no larger supercell, a blind test passed our mark on 28 levels of Ti to Cu, nearly all in tetrahedral semiconductors, whose depths were 0.18 eV from measured ones on average (21% of the mean depth), though both in gaps of over 3.5 eV were 0.8 eV too high. Formation energies were checked only for 8 interstitial 3d metals in Si, and were 0.43 eV (16%) from measured ones on average, and mostly too low.", "formation_energies": "They are VASP's, all lowered by 0.12 eV, which is our DFT code's difference from it on single points at a charge of +1, each with its own elements. That is because VASP's PAW files here are lighter."}, "values": {"host_band_gap_in_HSE06_eV": 3.71, "stable_charges": [1, 0], "further_charges_may_be_stable": true, "transition_levels": [{"charges": "+1/0", "above_valence_band_eV": null, "below_conduction_band_eV": null}], "formation_energy_with_fermi_level_at_valence_band_top_eV": {"+1": -2.1, "0": null, "-1": 4.83}, "formation_energy_with_fermi_level_in_mid_gap_eV": -0.25, "growth_for_these_energies": {"favours_the_defect": "most", "chemical_potentials_from_elements_at_0_K_eV": {"Ti": -1.06, "Al": -0.42}, "in_equilibrium_with": ["the phases into which the crystal would decompose, in its place", "solid AlN from the Materials Project", "solid TiN from the Materials Project"]}, "unpaired_electrons": {"+1": 0, "0": 1}}, "bader_charges": {"method": "Bader's partition of r²SCAN's density in our DFT code, on VASP's structures and spins, in units of e. They are usually much smaller than formal charges.", "by_the_cell's_charge": {"+1": {"guest": 2.03, "atom_that_it_replaces": 2.48, "nearest_neighbours": [{"element": "N", "count": 4, "mean_charge": -2.09, "in_the_perfect_crystal": -2.36}]}}}, "second_code": {"method": "Our DFT code repeated the stable states in r²SCAN as single points on VASP's structures and spins, with its own PAW files and its own energies of the elements. It then searched each for a lower electronic state, with the spin free and the atoms held. The structures, the band edges, any change in a larger supercell and any hydrogen-like estimate are taken from the first calculation, so those aren't checked. For a localised carrier only the closed shell at its structure was repeated, since its energy is taken from that.", "formation_energy_from_the_elements_in_mid_gap": {"VASP_eV": -0.77, "dft_eV": -0.89, "difference_as_percent": -15.7}, "search_by_charge": {"+1": "It found no state more than 0.05 eV lower."}}}, "HSE06": {"method": {"name": "HSE06 supercell at one k-point, with the atoms relaxed from where r²SCAN left them after a search in PBEsol, and corrected for its size, with r²SCAN's changes of energy in a larger supercell of 144 atoms", "program": "Our DFT code, after the semilocal runs in VASP 6.6.1, with our own scripts for the search, the relaxations and the size correction", "known_error": "As it's run here, against 45 measured levels of 3d metals on a site (19 in Si or Ge), this method was 0.18 eV off on average, or 16% of the gap (101% at worst), where guessing mid-gap is 24% off. Any that it didn't find in the gap (7) count as at its edge. That missed our pass mark, since it often mistook the change from one guest to another. As it's run here, 30 levels of 3d metals were 0.18 eV from measured ones on average, or 21% of their mean depth. Any that it didn't find in the gap (5) count as at its edge. The tests of the method as it's run here weren't blind: the calculation, and our rules for which values count, were refined after results on those cases had been seen, though nothing was fitted to them."}, "values": {"host_band_gap_eV": 3.73, "stable_charges": [1, 0], "further_charges_may_be_stable": true, "transition_levels": [{"charges": "+1/0", "above_valence_band_eV": 2.96, "below_conduction_band_eV": 0.77}], "capture_of_a_carrier": {"charge_before": 0, "captures": "hole", "zero_phonon_line_eV": 2.96, "relaxation_energy_eV": 0.84, "mean_phonon_energy_meV": 80, "huang_rhys_factor": 10.5, "classical_barrier_to_nonradiative_capture_eV": 1.33, "emission_peak_if_radiative_eV": 2.12, "emission_width_at_300_K_eV": 0.64}}, "second_code": {"method": "For a random sample, VASP repeated this study in HSE06 with its own PAW files, from the same structures of r²SCAN's, which it relaxed. It shares the host's gap, the step from the supercell's k-point to the valence-band top, the permittivity and r²SCAN's changes in a larger supercell. It tried only the spins that r²SCAN had, and made no search for a lower state.", "levels_above_valence_band": {"(+1/0)": {"dft_eV": 2.96, "VASP_eV": 2.9, "difference_as_percent_of_the_gap": -1.4}}, "formation_energy_from_the_elements_in_mid_gap": {"dft_eV": -0.94, "VASP_eV": -0.84, "difference_as_percent": 10.5}}}, "DD-RSH-CAM": {"method": {"name": "DD-RSH-CAM supercell at one k-point, with the atoms relaxed from where r²SCAN left them after a search in PBEsol, and corrected for its size, with r²SCAN's changes of energy in a larger supercell of 144 atoms", "program": "Our DFT code, after the semilocal runs in VASP 6.6.1, with our own scripts for the search, the relaxations and the size correction", "known_error": "As it's run here, against 42 measured levels of 3d metals on a site (19 in Si or Ge), this method was 0.23 eV off on average, or 19% of the gap (89% at worst), where guessing mid-gap is 24% off. Any that it didn't find in the gap (7) count as at its edge. That missed our pass mark, since it often mistook the change from one guest to another. It gave no value for 3 more. As it's run here, 27 levels of 3d metals were 0.44 eV from measured ones on average, or 51% of their mean depth. We count that as a miss. Any that it didn't find in the gap (7) count as at its edge. It gave no value for 3 more, which may be the harder ones. The tests of the method as it's run here weren't blind: the calculation, and our rules for which values count, were refined after results on those cases had been seen, though nothing was fitted to them."}, "values": {"host_band_gap_eV": 4.26, "stable_charges": [1, 0], "further_charges_may_be_stable": true, "transition_levels": [{"charges": "+1/0", "above_valence_band_eV": 3.21, "below_conduction_band_eV": 1.05}], "capture_of_a_carrier": {"charge_before": 0, "captures": "hole", "zero_phonon_line_eV": 3.21, "relaxation_energy_eV": 0.93, "mean_phonon_energy_meV": 80, "huang_rhys_factor": 11.6, "classical_barrier_to_nonradiative_capture_eV": 1.41, "emission_peak_if_radiative_eV": 2.28, "emission_width_at_300_K_eV": 0.67}}, "second_code": {"method": "For a random sample, VASP repeated this study in DD-RSH-CAM with its own PAW files, from the same structures of r²SCAN's, which it relaxed. It shares the host's gap, the step from the supercell's k-point to the valence-band top, the permittivity and r²SCAN's changes in a larger supercell. It tried only the spins that r²SCAN had, and made no search for a lower state.", "levels_above_valence_band": {"(+1/0)": {"dft_eV": 3.21, "VASP_eV": 3.16, "difference_as_percent_of_the_gap": -1.2}}, "differences": "The charges that come out stable in the supercell, before any doubt of them, are +1, 0 in our DFT code, but +1, 0, −1 in VASP."}}}, "agreement": "The functionals r²SCAN, HSE06 and DD-RSH-CAM agree that this defect can turn positive (a donor level), and that it is stable at a charge of +1 and 0. A level counts here however deep it is, and needn't dope the crystal. Further charges may be stable in each. The one level that can be compared is (+1/0): HSE06 and DD-RSH-CAM put it 79% and 75% of the way up their gaps, and differ by 4% of the gap. Levels that aren't settled in r²SCAN are left out of this comparison, and may differ more. These results aren't independent: the hybrids start from r²SCAN's structures and spins, or from each other's, and try no other charge, and r²SCAN takes HSE06's band edges.", "formation_energy_from_the_elements_in_mid_gap": {"about": "The guest comes from its element at 0 K, and any atom that it replaces returns to its own, so no compound limits their chemical potentials. The Fermi level is in the middle of HSE06's gap, and each method has its own lowest charge there. The elements have r²SCAN's structures and magnetic orders in each method, but for weak moments and moves worth under 0.05 eV, and any change that r²SCAN found in a larger supercell is added in each. Unless it's noted otherwise, the r²SCAN and rev-vdW-DF2 values are VASP's, shifted by our DFT code's difference from it on single points in r²SCAN. The HSE06 value comes from the same code and supercells as its levels, with no dispersion forces. The rev-vdW-DF2 value comes from single points in VASP on r²SCAN's structures and spins, at each charge within 0.5 eV of the lowest in r²SCAN. HSE06's and rev-vdW-DF2's formation energies haven't been checked against measurements. HSE06's value rests on elemental Ti, and a hybrid is poorly suited to a metal with partly filled d bands.", "r²SCAN": {"program": "VASP, shifted towards our DFT code", "charge": 1, "energy_eV": -0.89}, "HSE06": {"program": "our DFT code", "charge": 1, "energy_eV": -0.94, "by_charge_with_fermi_level_at_valence_band_top_eV": {"+1": -2.81, "0": 0.15}}, "rev-vdW-DF2": {"program": "VASP, shifted towards our DFT code", "charge": 1, "energy_eV": -0.7}, "agreement": {"on_the_sign": "they agree", "spread_eV": 0.24, "spread_as_percent_of_the_mean_size": 28}}, "explaining_quantities": {"about": "These are for the first supercell, and the charges that came out stable, except those whose energy is only an estimate. Each functional relaxes from the last one's structure, and stops once it's predicted to gain under 8 meV more (16 in r²SCAN, after its first step), so distances may be a few hundredths of an Å off its own minimum, or still the last one's. One k-point can split bonds that should be equal, by as much as 6% for a soft centre in a narrow gap, and so a splitting of that size doesn't show a real distortion. A guest's move off its site may be false too. Orbitals are Kohn–Sham ones at the supercell's one k-point, which misses the band edges, and count from that functional's own valence-band top with no correction for the cell's charge, so they aren't transition levels. The nearest atoms needn't all be bonded.", "host_band_edges_on_r²SCAN's_structure_with_the_mean_potentials_aligned": {"r²SCAN": {"valence_band_top_eV": 0.0, "conduction_band_bottom_eV": 2.99}, "HSE06": {"valence_band_top_eV": -0.67, "conduction_band_bottom_eV": 3.04}}, "host_static_permittivity_in_r²SCAN_principal_values": [9.7, 9.8, 11.6], "r²SCAN": {"moments_and_shares": "within VASP's atomic spheres", "nearest_atoms_of_the_replaced_atom_Å": {"N": [1.86, 1.95, 2.0, 2.0]}, "by_charge": {"+1": {"nearest_atoms_Å": {"N": [1.86, 1.97, 2.03, 2.03]}, "guest_off_its_site_Å": 0.1, "largest_move_of_a_host_atom_Å": 0.1, "the_cell's_moment_μB": 0, "highest_filled_orbital": {"eV": -0.1, "percent_on_the_guest": 0}, "lowest_empty_orbital": {"eV": 2.92, "percent_on_the_guest": 81}}, "0": {"is_settled": false, "nearest_atoms_Å": {"N": [1.96, 2.04, 2.1, 2.11]}, "guest_off_its_site_Å": 0.11, "largest_move_of_a_host_atom_Å": 0.14, "percent_of_the_trapped_carrier_on_the_guest": 83}}}, "HSE06": {"moments_and_shares": "Hirshfeld's and Voronoi's, in our DFT code", "nearest_atoms_of_the_replaced_atom_Å": {"N": [1.86, 1.95, 2.0, 2.0]}, "by_charge": {"+1": {"nearest_atoms_Å": {"N": [1.84, 1.95, 2.0, 2.0]}, "guest_off_its_site_Å": 0.09, "largest_move_of_a_host_atom_Å": 0.11, "the_cell's_moment_μB": 0, "highest_filled_orbital": {"eV": -0.1, "percent_on_the_guest": 0}, "lowest_empty_orbital": {"eV": 4.11, "percent_on_the_guest": 46}}, "0": {"nearest_atoms_Å": {"N": [1.97, 2.05, 2.11, 2.12]}, "guest_off_its_site_Å": 0.11, "largest_move_of_a_host_atom_Å": 0.14, "the_cell's_moment_μB": 1, "moment_on_the_guest_μB": 0.82, "highest_filled_orbital": {"eV": 2.15, "percent_on_the_guest": 69}, "lowest_empty_orbital": {"eV": 4.33, "percent_on_the_guest": 37}}}}, "DD-RSH-CAM": {"moments_and_shares": "Hirshfeld's and Voronoi's, in our DFT code", "nearest_atoms_of_the_replaced_atom_Å": {"N": [1.86, 1.95, 2.0, 2.0]}, "by_charge": {"+1": {"nearest_atoms_Å": {"N": [1.85, 1.96, 2.01, 2.01]}, "guest_off_its_site_Å": 0.08, "largest_move_of_a_host_atom_Å": 0.09, "the_cell's_moment_μB": 0, "highest_filled_orbital": {"eV": -0.11, "percent_on_the_guest": 0}, "lowest_empty_orbital": {"eV": 4.93, "percent_on_the_guest": 27}}, "0": {"nearest_atoms_Å": {"N": [1.97, 2.05, 2.11, 2.11]}, "guest_off_its_site_Å": 0.09, "largest_move_of_a_host_atom_Å": 0.14, "the_cell's_moment_μB": 1, "moment_on_the_guest_μB": 0.85, "highest_filled_orbital": {"eV": 1.55, "percent_on_the_guest": 66}, "lowest_empty_orbital": {"eV": 5.1, "percent_on_the_guest": 8}}}}}, "structure": {"host": {"relaxed_in": "r²SCAN", "relaxed_by": "our DFT code", "cell": {"a": 11.845, "b": 3.271, "c": 5.736, "beta": 118.34}, "sites": [["Y", "2a", 0, 0, 0], ["Al", "2a", 0.2359, 0, 0.8852], ["Al", "2a", 0.4979, 0, 0.4855], ["Al", "2a", 0.7508, 0, 0.414], ["N", "2a", 0.053, 0, 0.6809], ["N", "2a", 0.3036, 0, 0.2896], ["N", "2a", 0.5731, 0, 0.2669], ["N", "2a", 0.7878, 0, 0.784]], "starting_structure": "an ordered model of a disordered alloy, made by putting other elements into a structure from the Materials Project or the Crystallography Open Database and relaxing it with the learned potential PET-OMat"}, "defect_in_r²SCAN": {"supercell_vectors_Å": [[0.0, -9.812, 0.0], [9.133, 0.0, 5.029], [-8.634, -4.906, 5.067]], "the_16_nearest_atoms_from_the_guest_by_charge_Å": {"+1": [["N", -1.72, 0.0, -0.73], ["N", -0.64, -0.01, 1.87], ["N", 0.9, 1.68, -0.7], ["N", 0.9, -1.68, -0.69], ["N", 2.73, 0.0, 1.28], ["Al", 2.68, 1.65, 0.32], ["Al", 2.69, -1.66, 0.32], ["Y", 1.31, 0.0, 2.97], ["Al", -1.54, 1.66, 2.36], ["Al", -1.55, -1.67, 2.36], ["Al", -0.09, 3.3, -0.05], ["Al", -0.09, -3.3, -0.05], ["Al", -3.29, 0.0, 0.35], ["Y", -1.94, -1.63, -2.13], ["Y", -1.94, 1.63, -2.13], ["Al", 1.18, 1.64, -2.76]], "0, not settled": [["N", -1.81, 0.01, -0.75], ["N", -0.72, -0.01, 1.91], ["N", 0.94, 1.72, -0.75], ["N", 0.94, -1.74, -0.74], ["N", 2.7, -0.01, 1.26], ["Al", 2.65, 1.65, 0.29], ["Al", 2.65, -1.68, 0.29], ["Y", 1.26, 0.0, 2.93], ["Al", -1.57, 1.64, 2.36], ["Al", -0.08, 3.28, -0.07], ["Al", -1.57, -1.66, 2.36], ["Al", -0.08, -3.29, -0.07], ["Y", -1.94, -1.63, -2.13], ["Y", -1.95, 1.63, -2.14], ["Al", -3.31, -0.01, 0.33], ["Al", 1.17, 1.65, -2.75]]}}}, "notes": {"on all the methods": ["Charges from +1 to −1 were calculated, in a supercell of 72 atoms whose images lie 9.8 Å apart. There, at one mean-value k-point, away from Γ, VASP relaxed 73 defect structures with PBEsol, and then, with r²SCAN, the best at each charge that the defect held. A relaxation stops, often at its first step in the second functional, once it is predicted to gain under 4 meV more in the first or 8 meV in the second (16 after its first step), and that gain is counted. One that runs out of steps may have up to 50 meV left. The size correction (after Kumagai and Oba) uses a static permittivity of 9.7 to 11.6 by axis. Of the structures in PBEsol, 4 began from random distortions on the reported site, at a charge of +1. Where PBEsol left other forms near the best there, the lowest few were relaxed in r²SCAN too. That stage found no clearly lower state that is counted. Each of three sites of Al had its own search through the charges. The numbers here are for the site Al3, on which the defect costs least in r²SCAN, to within 0.05 eV, at a charge of 0.", "The levels on the other sites are only for information, and are from r²SCAN's energies in the first supercell, counted from HSE06's valence-band top. On Al2 it costs 0.13 eV more in mid-gap, and has (+1/0) at 2.69 eV. On Al1 it costs 0.17 eV more in mid-gap, and has (+1/0) at 2.53 eV.", "Only the nearest neighbours are listed, so longer bonds may be left out.", "An element's sites are numbered in the order in which the structure lists them.", "Every value leaves out spin–orbit coupling, which in r²SCAN hardly changes the host's gap.", "The host was relaxed with its symmetry kept. On a coarser k-mesh that both codes took, VASP's gap with the supercell's PAW files differs from our DFT code's in HSE06 by −0.021 eV (−0.6%), and in DD-RSH-CAM by −0.032 eV (−0.8%).", "DD-RSH-CAM's share of exact exchange comes from the electronic permittivity in r²SCAN, and wasn't made self-consistent. Fitted to the screening in the random-phase approximation on r²SCAN's bands, its inverse range is 1.39 Å⁻¹.", "The search can still miss a lower structure. In 91 settled defects of a random sample, twelve further random starting structures at each charge that they held lowered the least energy at some Fermi level by over 0.1 eV in 11, in r²SCAN's first supercell. The median of those falls was 0.4 eV (17% of the gap), and the largest 1.9 eV. Counting unstable charges too, 27 of 424 states fell by over 0.1 eV. This record's values include no such further random structures.", "To scale any error here, 0.1 eV is 2.7% of this crystal's gap in HSE06. The tests and other runs of ours that the methods' notes cite mostly used earlier builds of the programs."], "on r²SCAN": ["Aligned by the mean electrostatic potential, HSE06's valence-band top lies 0.67 eV below r²SCAN's, and its conduction-band bottom 0.05 eV above r²SCAN's, whose gap is 2.99 eV with the supercell's settings. Unless it is said below, a deep level stays put while those edges move, so its depth changes by that edge's shift.", "With r²SCAN, VASP also relaxed the states that are stable or nearly so in a larger supercell, of 144 atoms whose images lie 12.4 Å apart, and corrected them likewise. That changed their energies by 0.00 eV at +1 and −0.01 eV at 0 with the electron trapped. The results include those changes, while the structures and the relaxation that follows a capture are the first cell's. Any other charge takes the change of the nearest one that was repeated without a trapped carrier. Counting from the valence-band top, the first cell alone gave (+1/0) at 2.68 eV. Not all of that is settled.", "It isn't known whether the defect can turn negative.", "At a charge of +1, it has 4 N at 1.86 to 2.03 Å, where Al had 4 N at 1.86 to 2.00 Å. At a charge of 0 the defect has the localised electron. 83% of its orbital is on one Ti. The Ti's 4 bonds to N, of 1.86 to 2.03 Å, lengthen by 0.08 Å.", "These energies put the crystal 276 meV per atom above its competing phases of other formulas, so it is taken as level with them, which narrows the chemical potentials' range or fixes them.", "The following capture's numbers are only for information, and aren't settled, since the energy of one of its two charges isn't. At a charge of 0 the defect can capture a hole from the valence-band top, which frees 2.67 eV. The atoms then move, by 1.0 amu^½ Å in mass-weighted distance, and give 0.64 eV to phonons, so the emission peaks at 2.02 eV. Of that relaxation, 0.21 eV is the correction for the cell's size, mostly for the ions' polarisation beyond it. The motion and its forces are only those within the cell. By the forces that set off that motion, the phonons' mean energy is 80 meV, and so the Huang–Rhys factor is 8.0. That makes the band 0.53 eV wide at half its height in the cold, and 0.56 eV at 300 K. The two states' parabolas cross 1.6 eV up, which is the classical barrier to capture without light. Any error in HSE06's gap passes into these energies.", "Where Ti has a partly filled d or f shell, its levels are less sure, since r²SCAN misplaces such a shell.", "At a charge of 0 the electron settles deeply on Ti, whose empty levels r²SCAN may put far too low, so that charge's energy and levels aren't settled.", "These numbers aren't settled, and are only for information. With the Fermi level at the valence-band top, the formation energy came out at 0.56 eV at a charge of 0. A localised carrier's energy is from an orbital of the distorted cell without it, and moves with its band edge from r²SCAN to HSE06. Counted from the valence-band top, the runs put the level (+1/0) at 2.67 eV.", "N₂ is taken as no richer than at 1000 K and 1 bar, and all else is at 0 K. With the Fermi level less than 2.10 eV above the valence-band top its energy is below zero, so it would form until it had pushed the Fermi level back. No growth is in equilibrium with so unstable a crystal. ", "HSE06 often makes so wide a gap too narrow, by a few tenths of an eV or, in the widest, by over 2 eV, so levels may lie further from one edge or both than is given, and one just inside the true gap may be missed. The edges' error also passes into the formation energies of charged states, and of those with a shallow or localised carrier.", "The chemical potentials rest on energies at 0 K in r²SCAN, by our DFT code, of the elements, the host and any competing phases, each relaxed within its symmetry and searched for lower magnetic states in small cells. Those phases were picked from lists of known and predicted crystals by earlier calculations and learned potentials' estimates, so one may have been missed. Unmeasured cells that seem to be only the host with a little of the guest weren't counted.", "The formation energy depends only on the difference between the two chemical potentials, and other pairs may give the same."], "on HSE06": ["Our DFT code then relaxed the perfect cell and four of the defect's structures in HSE06, on the same lattice. The perfect cell's atoms moved by up to 0.01 Å, which gained 0.02 eV, and the defect's structures were given the same moves beforehand. The valence-band top and the gap of 3.73 eV are HSE06's by our DFT code for the crystal's own cell, whose atoms were relaxed likewise, but on a k-mesh and with its symmetry kept. That widened the gap by 0.02 eV.", "At each structure's end our DFT code searched for a lower electronic state, with the net spin free. The atoms were held in that search, so it can miss a state that is lower only once they have moved. For the states that count it found none more than 0.03 eV lower.", "With r²SCAN, VASP also relaxed the states that are stable or nearly so in a larger supercell, of 144 atoms whose images lie 12.4 Å apart, and corrected them likewise. That changed their energies by 0.00 eV at +1 and −0.01 eV at 0. HSE06 wasn't run in that cell, and its energies at those charges are given the same changes. Any other charge takes the change of the nearest one that was repeated without a trapped carrier. Where its own electron is spread and not trapped, that state takes the change of the one without it.", "As the Fermi level rises through the gap, the defect's charge goes from +1 to 0. (+1/0) lies 2.96 eV above the valence-band top and 0.77 eV below the conduction-band bottom. No negative state was found to be stable in the gap (but no starting structure put a second electron into the first one's distortion).", "Counting from the valence-band top, the study from r²SCAN's energies, in HSE06's gap of 3.71 eV on r²SCAN's structure, has (+1/0) at 2.67 eV. That study's energy at a charge of 0 isn't plain r²SCAN's, whose self-interaction tends to spread a carrier. The trapped electron's energy is taken from its orbital, as calculated in the same structure without that carrier. Not all of that study's levels are settled.", "At a charge of +1, it has 4 N at 1.84 to 2.00 Å, where Al had 4 N at 1.86 to 2.00 Å. At a charge of 0, with one unpaired electron and 83% of the atoms' spin on one Ti, it has 4 N at 1.97 to 2.12 Å, where Al had 4 N at 1.86 to 2.00 Å.", "The defect's own relaxation in HSE06 gained 0.03 eV at +1, 0.00 eV at 0 and 0.02 eV at −1. With self-interaction taken out, the study in r²SCAN traps an electron 1.04 eV from the conduction-band bottom, at a charge of 0. Methods can differ by half an eV or more on such a carrier, even on one structure.", "At a charge of 0 the defect can capture a hole from the valence-band top, which frees 2.96 eV. The atoms then move, by 1.2 amu^½ Å in mass-weighted distance, and give 0.84 eV to phonons, so the emission peaks at 2.12 eV. Of that relaxation, 0.22 eV is the correction for the cell's size, mostly for the ions' polarisation beyond it. The motion and its forces are only those within the cell. By the forces that set off that motion, the phonons' mean energy is 80 meV, and so the Huang–Rhys factor is 11. That makes the band 0.61 eV wide at half its height in the cold, and 0.64 eV at 300 K. The two states' parabolas cross 1.3 eV up, which is the classical barrier to capture without light. Any error in HSE06's gap passes into these energies. Stiff modes rule the phonons' mean energy, so the Huang–Rhys factor is a lower bound. This isn't the light of a transition within Ti's own d or f shells, which wasn't calculated. This hybrid's light, as it's calculated here, wasn't checked against measurement.", "Where Ti has a partly filled d or f shell, its levels are less sure, since its starting structures and spins come from semilocal functionals, and a hybrid too can misplace such a shell.", "HSE06 often makes so wide a gap too narrow, by a few tenths of an eV or, in the widest, by over 2 eV, so levels may lie further from one edge or both than is given, and one just inside the true gap may be missed."], "on DD-RSH-CAM": ["Our DFT code then relaxed the perfect cell and four of the defect's structures in DD-RSH-CAM, on the same lattice. The perfect cell's atoms moved by up to 0.01 Å, which gained 0.03 eV, and the defect's structures were given the same moves beforehand. The valence-band top and the gap of 4.26 eV are DD-RSH-CAM's by our DFT code for the crystal's own cell, whose atoms were relaxed likewise, but on a k-mesh and with its symmetry kept. That widened the gap by 0.04 eV. DD-RSH-CAM's share of exact exchange falls from 100% at short range to 20% at long range, which is the inverse of the crystal's electronic permittivity, and is half way between at 0.3 Å.", "At each structure's end our DFT code searched for a lower electronic state, with the net spin free. The atoms were held in that search, so it can miss a state that is lower only once they have moved. For the states that count it found none more than 0.03 eV lower.", "With r²SCAN, VASP also relaxed the states that are stable or nearly so in a larger supercell, of 144 atoms whose images lie 12.4 Å apart, and corrected them likewise. That changed their energies by 0.00 eV at +1 and −0.01 eV at 0. DD-RSH-CAM wasn't run in that cell, and its energies at those charges are given the same changes. Any other charge takes the change of the nearest one that was repeated without a trapped carrier. Where its own electron is spread and not trapped, that state takes the change of the one without it.", "As the Fermi level rises through the gap, the defect's charge goes from +1 to 0. (+1/0) lies 3.21 eV above the valence-band top and 1.05 eV below the conduction-band bottom. No negative state was found to be stable in the gap (but no starting structure put a second electron into the first one's distortion).", "Counting from the valence-band top, the study from r²SCAN's energies, in HSE06's gap of 3.7 eV, has (+1/0) at 2.67 eV. That puts (+1/0) 1.04 eV below HSE06's conduction-band bottom. That study's energy at a charge of 0 isn't plain r²SCAN's, whose self-interaction tends to spread a carrier. The trapped electron's energy is taken from its orbital, as calculated in the same structure without that carrier. Not all of that study's levels are settled.", "At a charge of +1, it has 4 N at 1.85 to 2.01 Å, where Al had 4 N at 1.86 to 2.00 Å. At a charge of 0, with one unpaired electron and 86% of the atoms' spin on one Ti, it has 4 N at 1.97 to 2.11 Å, where Al had 4 N at 1.86 to 2.00 Å.", "The defect's own relaxation in DD-RSH-CAM gained 0.04 eV at +1, 0.01 eV at 0 and 0.07 eV at −1. With self-interaction taken out, the study in r²SCAN traps an electron 1.04 eV from the conduction-band bottom, at a charge of 0. Methods can differ by half an eV or more on such a carrier, even on one structure.", "At a charge of 0 the defect can capture a hole from the valence-band top, which frees 3.21 eV. The atoms then move, by 1.1 amu^½ Å in mass-weighted distance, and give 0.93 eV to phonons, so the emission peaks at 2.28 eV. Of that relaxation, 0.22 eV is the correction for the cell's size, mostly for the ions' polarisation beyond it. The motion and its forces are only those within the cell. By the forces that set off that motion, the phonons' mean energy is 80 meV, and so the Huang–Rhys factor is 12. That makes the band 0.64 eV wide at half its height in the cold, and 0.67 eV at 300 K. The two states' parabolas cross 1.4 eV up, which is the classical barrier to capture without light. Any error in DD-RSH-CAM's gap passes into these energies. Stiff modes rule the phonons' mean energy, so the Huang–Rhys factor is a lower bound. This isn't the light of a transition within Ti's own d or f shells, which wasn't calculated. This hybrid's light, as it's calculated here, wasn't checked against measurement.", "Where Ti has a partly filled d or f shell, its levels are less sure, since its starting structures and spins come from semilocal functionals, and a hybrid too can misplace such a shell."]}, "run_times": ["HSE06 single point, with a search for lower states, in our DFT code, 2 runs (72 atoms): 72 to 175 s each on 8 vCPUs (AMD EPYC).", "HSE06 relaxation, with a search for lower states, in our DFT code, 5 runs (72 atoms): 117 to 745 s each on 8 vCPUs (AMD EPYC, Intel Xeon).", "HSE06 band edges of the host in our DFT code (8 atoms): 15 s on 16 vCPUs (AMD EPYC).", "HSE06 relaxation of the host's own cell in our DFT code (8 atoms): 34 s on 8 vCPUs (AMD EPYC).", "HSE06 band edges of the host in our DFT code (8 atoms): 35 s on 8 vCPUs (Intel Xeon).", "DD-RSH-CAM single point, with a search for lower states, in our DFT code, 2 runs (72 atoms): 261 to 409 s each on 8 vCPUs (AMD EPYC, Intel Xeon).", "DD-RSH-CAM relaxation, with a search for lower states, in our DFT code, 5 runs (72 atoms): 179 to 2,206 s each on 8 vCPUs (AMD EPYC, Intel Xeon).", "DD-RSH-CAM band edges of the host in our DFT code (8 atoms): 25 s on 16 vCPUs (AMD EPYC).", "DD-RSH-CAM relaxation of the host's own cell in our DFT code (8 atoms): 42 s on 8 vCPUs (AMD EPYC).", "DD-RSH-CAM band edges of the host in our DFT code (8 atoms): 39 s on 8 vCPUs (AMD EPYC).", "HSE06 single point of a reference in our DFT code, 2 runs (1 to 2 atoms): 12 to 49 s each on 8 vCPUs (AMD EPYC, Intel Xeon).", "r²SCAN single point, with a search for lower states, in our DFT code, 3 runs (72 atoms): 29 to 120 s each on 8 vCPUs (AMD EPYC, Intel Xeon).", "r²SCAN single point of a reference in our DFT code, 2 runs (1 to 2 atoms): 3 to 10 s each on 8 vCPUs (AMD EPYC)."]}